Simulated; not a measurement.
{"formula": "Ge(SO3)2", "space_group": "P2_1/c", "property": "surface energy and band edges", "of": {"face": "(1 0 -1)", "termination": "O, with O at 0.11 Å and O at 0.87 Å beneath it as cut"}, "method": {"name": "r²SCAN on a slab, with HSE06 for the band edges that are marked so", "program": "dft", "known_error": "In our tests on ten faces, ionisation energies were on average 0.4 eV off in HSE06 and 0.8 in r²SCAN, and up to 1.1 and 1.7 too low (MgO), and seven faces' affinities 0.3 and 0.4 eV off on average, and up to 0.9 and 1.2; the surface energy is untested."}, "notes": ["The band edges are the crystal's own, and leave out the face's states in the gap.", "The cut breaks 4.2 Ge–O (1.89 Å) and 4.2 S–O (1.55 Å) bonds per nm², for the two new faces together.", "The slab is bare and stoichiometric. A learned potential (PET-OMat) chose its cut and starting positions, from which r²SCAN relaxed it, with its middle held. A reconstruction may have been missed.", "The remaining notes are on the crystal's structure and ground state.", "The gap in r²SCAN is typically 20 to 30% too narrow, by our tests."], "caution": "Some of these results are doubtful; see the notes after them.", "values": {"surface_energy_J_per_m2": 0.74, "ionisation_energy_eV": 8.46, "electron_affinity_eV": 4.49, "ionisation_energy_hse06_eV": 9.23, "electron_affinity_hse06_eV": 4.16, "gap_at_face_eV": 3.28, "filled_surface_states_above_valence_top_eV": 0.69, "tensile_surface_stress_averaged_over_directions_N_per_m": 0.3, "outer_atoms_move_out_from_slab_middle_A": {"O": -0.74}}, "structure": {"cell": {"a": 4.907, "b": 6.643, "c": 8.67, "beta": 123.88}, "sites": [["Ge", "2a", 0, 0, 0], ["S", "4e", 0.32, 0.1866, 0.8086], ["O", "4e", 0.206, 0.0934, 0.2457], ["O", "4e", 0.2771, 0.1717, 0.9733], ["O", "4e", 0.3035, 0.7152, 0.5857]], "relaxed_in": "r²SCAN", "starting_structure": "a guess, made by putting other elements into another crystal's structure, and relaxing or resizing it with learned potentials", "slab": {"atoms": 90, "thickness_A": 24.5, "surface_cell": {"a": 6.64, "b": 7.2, "gamma": 90.0}}}, "ground_state": {"method": "r²SCAN", "program": "dft", "energy_above_hull_meV_per_atom": 32, "magnetic_order": "none"}, "notes_on_the_results": {"notes": ["Relaxing moves O atoms by up to 2.5 Å, so the values are of a face that has rearranged, and may no longer end as it was cut.", "Another cut of this face gives 0.81 J/m²."]}, "run_times": {"this_property": ["The learned potential PET-OMat, first guess at the structure, which DFT may not use (18 atoms): 17 s on 4 vCPUs (AMD EPYC).", "The learned potential PET-OMat, screening and relaxations of candidate slabs, 4 runs (at most 128 atoms): from 2.8 min (1 face) to 18 min (12 faces) on 16 vCPUs (AMD EPYC), summing to 27 min.", "r²SCAN relaxation in a fixed cell, 8 runs (cell with vacuum): from 18 s (36 atoms, 12 k-points, 9 steps) to 90 s (90 atoms, 9 k-points, 9 steps) on 16 vCPUs, summing to 5.5 min.", "r²SCAN single point, 8 runs (cell with vacuum): from 11 s (36 atoms, 20 k-points) to 30 s (90 atoms, 12 k-points) on 16 vCPUs (AMD EPYC), summing to 2.6 min.", "r²SCAN single point, 7 runs: from 8 s (18 atoms, 60 k-points) to 23 s (54 atoms, 4 k-points, cell with vacuum) on 4 vCPUs (AMD EPYC), summing to 1.8 min.", "r²SCAN single point with band energies, 4 runs (cell with vacuum): from 31 s (54 atoms, 15 k-points, bands at 29 k-points) to 60 s (90 atoms, 12 k-points, bands at 16 k-points) on 16 vCPUs (AMD EPYC), summing to 3.0 min.", "r²SCAN single point with band energies, 2 runs (18 atoms, bands at 1 k-point): 9 s (24 k-points) and 10 s (36 k-points) on 4 vCPUs (Intel Xeon).", "HSE06 single point with band energies (18 atoms, 24 k-points, bands at 1 k-point): 9 s on 16 vCPUs (AMD EPYC).", "HSE06 single point, 4 runs (cell with vacuum): from 31 s to 64 s (both of those: 54 atoms, 4 k-points) on 16 vCPUs, summing to 3.2 min.", "Together these used 11 vCPU-hours.", "These runs were for 4 cuts of its faces together."]}}